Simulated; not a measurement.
{"formula": "CaSeF6", "space_group": "R-3", "property": "band gap under pressure", "method": {"name": "r²SCAN, from cells of slightly less and more volume with the shape and atoms relaxed, at 0 K", "program": "dft", "known_error": "In our tests of r²SCAN on nine mostly stiff crystals without moments, the gap's dE/d ln V was on average 1.0 eV from the measured one and its dE/dP 7 meV per GPa, though a soft crystal's error per GPa can be many times that."}, "notes": ["The remaining notes are on the crystal's structure and ground state.", "The gap of a halide in r²SCAN is typically 25 to 35% too narrow, by our tests."], "caution": "Some of these results are doubtful; see the notes after them.", "structure": {"cell": {"a": 5.38, "c": 14.779}, "sites": [["Ca", "3a", 0, 0, 0], ["Se", "3b", 0, 0, 0.5], ["F", "18f", 0.03, 0.385, 0.2432]], "relaxed_in": "r²SCAN", "starting_structure": "a calculated one, made by putting other elements into a structure from the Materials Project or the Crystallography Open Database and relaxing it with the learned potential PET-OMat"}, "values": {"gap_slope_with_pressure_meV_per_GPa": -53.5, "gap_slope_with_log_volume_eV": 0.47, "least_direct_gap_slope_with_log_volume_eV": 0.7, "hydrostatic_bulk_modulus_GPa": 8.7}, "ground_state": {"method": "r²SCAN", "program": "dft", "energy_above_hull_meV_per_atom": 114, "band_gap_eV": 4.96, "magnetic_order": "none"}, "notes_on_the_results": {"notes": ["With 2% less and more volume (steps of 0.02 in ln V), and the shape and atoms relaxed, the pressure changes by +0.19 and −0.16 GPa, which is a bulk modulus of 8.7 GPa. Each 1% of volume changes a by 0.58% and c by −0.16%.", "The r²SCAN gap changes by −9 meV when squeezed and by +10 meV when stretched, so dE/d ln V is 0.47 eV and dE/dP is −53.5 meV per GPa.", "The least direct gap changes by −15 meV when squeezed and by +13 meV when stretched, so its dE/d ln V is 0.70 eV and its dE/dP is −80.4 meV per GPa.", "A slope of under 1 eV in the volume is within the method's error, so even its sign is unsure."]}, "run_times": {"this_property": ["r²SCAN relaxation in a fixed cell, 5 runs (8 atoms, 7×7×7 k-mesh): from 6 s (1 step) to 9 s (4 steps) on 16 vCPUs (AMD EPYC), summing to 36 s.", "r²SCAN single point with band energies, 3 runs (8 atoms, 98 k-points): from 7 s (bands at 52 k-points) to 7 s (bands at 54 k-points) on 4 vCPUs (AMD EPYC), summing to 21 s.", "Together these used 11 vCPU-minutes."]}}